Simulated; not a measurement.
{"formula": "SrCaSb", "space_group": "I4/mmm", "property": "electronic permittivity and Born charges", "method": {"name": "HSE06 perturbation theory, with the ions held, on the structure from r²SCAN+rVV10", "program": "dft", "known_error": "In our tests of HSE06 on 19 crystals without moments, the electronic permittivity was typically 2% from the measured one, and at worst 35% too low."}, "notes": ["The indices and the reflectance, at normal incidence, hold well below the gap and above the vibrations, and the polarisability is by Clausius and Mossotti's relation. A single permittivity is a mean over directions, and the single index and the reflectance follow from the mean electronic permittivity. The principal indices are listed lowest first, and the birefringence is their spread.", "Tensors have x along a and y in the plane of a and b, and a Born tensor is that of the atom at its site's listed position, with a row for each direction of the field.", "The structure's stability wasn't tested in HSE06.", "The values leave out spin–orbit coupling."], "caution": "Some of these results are doubtful; see the notes after them.", "structure": {"cell": {"a": 4.866, "c": 17.274}, "sites": [["Sr", "4e", 0, 0, 0.1744], ["Ca", "4c", 0, 0.5, 0], ["Sb", "4e", 0, 0, 0.3692]], "relaxed_in": "r²SCAN+rVV10", "starting_structure": "a calculated one from the Alexandria database"}, "values": {"electronic_permittivity": 10.9, "refractive_index": 3.3, "principal_refractive_indices": [3.23, 3.334, 3.334], "birefringence": 0.104, "reflectance_below_the_gap": 0.286, "electronic_polarisability_Å3_per_formula_unit": 18.7, "electronic_permittivity_tensor": [[11.1, 0, 0], [0, 11.1, 0], [0, 0, 10.4]], "born_charges_e": [{"site": "Sr", "mean": 2.22, "tensor": [[2.16, 0, 0], [0, 2.16, 0], [0, 0, 2.35]]}, {"site": "Ca", "mean": 1.22, "tensor": [[2.32, 0, 0], [0, 0.31, 0], [0, 0, 1.04]]}, {"site": "Sb", "mean": -3.45, "tensor": [[-3.47, 0, 0], [0, -3.47, 0], [0, 0, -3.39]]}]}, "ground_state": {"method": "r²SCAN+rVV10", "program": "dft", "energy_above_hull_meV_per_atom": 0, "magnetic_order": "none"}, "notes_on_the_results": {"notes": ["Where the gap without exact exchange is narrow or closed, as it is here, HSE06's electronic permittivity can be far off.", "The remaining notes are on the crystal's structure and ground state.", "In r²SCAN+rVV10, a gap as narrow as this crystal's is often half the real one, or less."]}, "run_times": {"this_property": ["HSE06 single point (6 atoms, 75 k-points): 10 s on 16 vCPUs (AMD EPYC).", "HSE06 DFPT permittivity and Born charges with their ground state (6 atoms, 75 k-points, 144-point k-mesh for the field's response in a reduced basis, 1,920-point k-mesh for the sum of the electric susceptibility, 3×3×3 k-mesh for the exact exchange in that response): 17 min on 32 vCPUs (AMD EPYC).", "Together these used 9.1 vCPU-hours."]}}